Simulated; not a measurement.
{"formula": "Rb3MgH5", "space_group": "I4/mcm", "property": "pair of antisites", "of": {"defect": "Mg and Rb on each other's sites", "charge": 0}, "method": {"name": "r²SCAN supercell, relaxed in a fixed cell", "program": "dft", "known_error": "It wasn't checked against measurement; in our tests larger cells changed it by up to 0.52 eV, and may change it by more where the two atoms aren't neighbours or leave their sites."}, "notes": ["Only the neutral defect was calculated, though in a crystal with a gap a charged one may cost less.", "An element's sites are numbered in the order in which the structure lists them.", "The remaining notes are on the crystal's structure and ground state.", "The gap in r²SCAN is typically 20 to 30% too narrow, by our tests."], "structure": {"cell": {"a": 7.885, "c": 12.296}, "sites": [["Rb", "4a", 0, 0, 0.25], ["Rb", "8h", 0.1794, 0.6794, 0], ["Mg", "4b", 0, 0.5, 0.25], ["H", "4c", 0, 0, 0], ["H", "16l", 0.1308, 0.6308, 0.3418]], "relaxed_in": "r²SCAN", "starting_structure": "a calculated one from the Materials Project"}, "values": {"energy_to_exchange_two_nearby_atoms_eV": null}, "ground_state": {"method": "r²SCAN", "program": "dft", "energy_above_hull_meV_per_atom": 15, "magnetic_order": "none"}, "notes_on_the_results": {"notes": ["Its energy isn't settled. Of the 32 atoms over 5.2 Å away, it moves 1 by more than the 0.5 Å that is allowed. The largest such move is H's 0.63 Å, so the supercell may be too small for it, or the crystal unstable. In a supercell of 72 atoms that repeats every 11.2 Å, the calculation gave 2.04 eV for the exchange of Mg–Rb2 (3.67 Å). A lone swap's energy in this crystal may be very different, so nothing here counts as a value. A learned potential (PET-OMat) gave DFT its first guess."]}, "run_times": {"this_property": ["The learned potential PET-OMat, relaxations of a supercell with an antisite pair (72 atoms, 2 defect positions): 1.8 min on 16 vCPUs (AMD EPYC).", "r²SCAN relaxation in a fixed cell, 5 runs (72 atoms, 4 k-points): from 12 s to 21 s (both of those: 6 steps) on 16 vCPUs (AMD EPYC), summing to 76 s.", "r²SCAN single point, 10 runs (72 atoms): from 11 s (4 k-points, spin-polarised) to 59 s (3×3×3 k-mesh) on 16 vCPUs, summing to 4.6 min.", "r²SCAN single point, 2 runs (18 atoms): 3 s (16 k-points) and 5 s (108 k-points) on 4 vCPUs (AMD EPYC).", "Together these used 2.0 vCPU-hours.", "Its runs, timed or not, include those on the perfect crystal."]}}